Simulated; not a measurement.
{"formula": "Ba3FeUS6", "space_group": "R-3c", "property": "lattice thermal conductivity", "of": {"temperature_K": 600}, "method": {"name": "the phonons' Boltzmann equation with three-phonon, four-phonon and isotope scattering but none by spins, and wave-like tunnelling between branches, on forces from r²SCAN+rVV10", "program": "The DFT code, phono3py 4.13 and FourPhonon 1.3, with our own scripts for the force constants", "known_error": "In our test of r²SCAN near 300 K on 7 crystals with such strongly damped phonons, it was typically a factor of 1.4 from the measured value, and mostly too low. None of those was a metal or a magnet, or held hydrogen."}, "notes": ["The crystal is taken as perfectly ordered, and any mixing of its elements on one kind of site, as in a solid solution, would usually lower the conductivity, and greatly if their masses differ widely.", "The conductivity is a mean over directions, for the perfect lattice as it is at 0 K, whether or not that survives to this temperature.", "The strongest bonds set the cubic forces' share, which says little of a loosely held atom.", "The carriers' medians are weighted by the heat that each mode carries, and that of the free path needn't be the product of the other two. These medians follow whichever modes still carry the heat, so more scattering can raise them.", "Branches are counted from the lowest at each wavevector.", "The phonons' mesh has 375 wavevectors, and a listed mode's share of the heat is that of all its equivalent wavevectors together. The modes nearest Γ also stand for the longer waves that the mesh misses, so their shares, and those of the lowest frequencies, depend on the mesh.", "Tunnelling between branches is in the conductivity, and is left out of the shares of the heat and of the medians.", "The heat capacity and the diffusivity too are the vibrations' alone.", "Wavevectors q are in the reciprocal axes of the conventional cell.", "The vibrations are calculated without spin–orbit coupling, which can shift them with such heavy atoms.", "The remaining notes are on the crystal's structure and ground state.", "A partly filled 5f shell has several states in r²SCAN, and a calculation can end in one that is up to 0.1 eV per atom above the lowest, with another gap and another ranking of the magnetic orders.", "The ground state's moments on uranium are the spins alone, without the orbital moments that spin–orbit coupling brings. The real moments on uranium, and their order, may be quite different, or they may vanish.", "r²SCAN puts the filled 5f levels of uranium too high and the empty ones too low, so the real gap may be much wider than r²SCAN's.", "r²SCAN+rVV10 can choose the wrong magnetic order, or give one to a crystal that really has none."], "caution": "Some of these results are doubtful; see the notes after them.", "values": {"conductivity_W_per_m_K": 0.86, "conductivity_by_axis_W_per_m_K": {"a": 0.77, "b": 0.77, "c": 1.0}, "isotopically_pure_conductivity_W_per_m_K": 0.86, "conductivity_in_100_nm_grains_W_per_m_K": 0.72, "conductivity_by_axis_within_one_100_nm_grain_W_per_m_K": {"a": 0.64, "b": 0.64, "c": 0.89}, "frequency_below_which_heat_is_carried_in_100_nm_grains_cm-1": {"50%": 38, "90%": 128}, "percent_of_heat_by_the_lowest_three_branches_in_100_nm_grains": 71, "lattice_thermal_diffusivity_mm2_per_s": 0.54, "isochoric_heat_capacity_MJ_per_m3_K": 1.6, "heat_carriers": {"median_free_path_nm": 16, "median_speed_km_per_s": 2.3, "median_lifetime_ps": 6.4, "percent_of_heat_capacity_that_carries_half_the_heat": 0.37}, "frequency_below_which_heat_is_carried_cm-1": {"50%": 34, "90%": 108}, "percent_of_heat_by_frequency_cm-1": {"0 to 20": 17, "20 to 40": 44, "40 to 60": 18, "60 to 80": 6, "80 to 100": 4, "100 to 120": 2, "120 to 140": 1, "140 to 160": 1, "160 to 180": 1, "180 to 200": 1, "over 200": 5}, "percent_of_heat_by_branch": {"1": 21, "2": 27, "3": 29, "4": 2, "5": 2, "6": 1, "7 to 66": 18}, "modes_that_carry_the_most_heat": [{"branch": 3, "at": "q = (1/5, 0, 0)", "equivalent_wavevectors": 6, "frequency_cm-1": 27, "speed_km_per_s": 4.1, "lifetime_ps": 15, "percent_of_heat": 9.2}, {"branch": 2, "at": "q = (1/5, 0, 0)", "equivalent_wavevectors": 6, "frequency_cm-1": 15, "speed_km_per_s": 2.4, "lifetime_ps": 26, "percent_of_heat": 5.2}, {"branch": 3, "at": "q = (0, 0, 1/5)", "equivalent_wavevectors": 2, "frequency_cm-1": 25, "speed_km_per_s": 4.8, "lifetime_ps": 21, "percent_of_heat": 4.7}, {"branch": 1, "at": "q = (1/5, 0, 0)", "equivalent_wavevectors": 6, "frequency_cm-1": 15, "speed_km_per_s": 2.4, "lifetime_ps": 20, "percent_of_heat": 4.0}, {"branch": 2, "at": "q = (0, 1/5, 1/5)", "equivalent_wavevectors": 6, "frequency_cm-1": 22, "speed_km_per_s": 2.6, "lifetime_ps": 19, "percent_of_heat": 3.6}, {"branch": 3, "at": "q = (1/5, 0, 1/5)", "equivalent_wavevectors": 6, "frequency_cm-1": 35, "speed_km_per_s": 4.1, "lifetime_ps": 6.8, "percent_of_heat": 3.4}, {"branch": 2, "at": "q = (1/5, 0, 1/5)", "equivalent_wavevectors": 6, "frequency_cm-1": 22, "speed_km_per_s": 2.6, "lifetime_ps": 16, "percent_of_heat": 3.2}, {"branch": 3, "at": "q = (0, 1/5, 1/5)", "equivalent_wavevectors": 6, "frequency_cm-1": 34, "speed_km_per_s": 4.0, "lifetime_ps": 6.6, "percent_of_heat": 3.1}], "heat_capacity_weighted_anharmonic_linewidth_percent_of_frequency": 7.6, "cubic_forces_at_classical_thermal_displacements_percent_of_harmonic": 27, "four_phonon_percent_of_heat_carrying_phonons_scattering": 8, "tunnelling_percent_of_conductivity": 27}, "structure": {"cell": {"a": 12.07, "c": 13.343}, "sites": [["Ba", "18e", 0.3788, 0, 0.25], ["Fe", "6b", 0, 0, 0], ["U", "6a", 0, 0, 0.25], ["S", "36f", 0.026, 0.1794, 0.3852]], "relaxed_in": "r²SCAN+rVV10", "starting_structure": "a calculated one from the Materials Project"}, "ground_state": {"method": "r²SCAN+rVV10", "program": "dft", "energy_above_hull_meV_per_atom": 0, "magnetic_order": "antiferromagnetic", "kind_of_order_is_decided_in_this_method": false}, "notes_on_the_results": {"notes": ["The force constants were fitted to the forces in 32 randomly displaced supercells, with Born charges found by perturbation theory with PBEsol+U, on the crystal as relaxed in that, with a U of 3.5 eV on Fe and 4 eV on uranium.", "The forces are those of the antiferromagnetic state that was calculated, at 0 K. Its spins then have less symmetry than the crystal, so the fit averages the force constants over their domains, and misses the harmonic forces by 1.3%. Heat that the spins carry is left out, and so is their scattering of phonons. That scattering would lower the lattice's part, above all where the spins are disordered. In our test at 300 K, MnF₂, MnO and MnTe, and NiO and Fe₂O₃ with a U, came out at 0.7 to 1.4 times their measured conductivities, but Cr₂O₃ at 3.4 times.", "The conductivity would be 7% higher without four-phonon scattering, and unchanged in the relaxation-time approximation.", "Our own correction for the longest sound waves, which phono3py's mesh samples poorly, gives 13% of the conductivity.", "The grains' walls are taken to scatter every phonon. The conductivity in grains includes 0.23 W/(m K) of tunnelling, which was calculated again with the walls' scattering added to the modes' widths. The values by axis within one grain include tunnelling.", "Tunnelling isn't calculated again for the mean values without four-phonon scattering and with one isotope of each element, but is held at 0.23 W/(m K).", "By the fitted force constants, the lowest optical mode at Γ is 59 cm⁻¹, moving the atoms mostly perpendicular to c, with 68% of its kinetic energy on U and 24% on Ba; and the lowest mode of the waves that double the cell, at q = (1/2, 0, 1/2), is 42 cm⁻¹, moving the atoms mostly perpendicular to c, with 44% of its kinetic energy on Ba, 38% on U and 15% on S. A mode can be low because its atoms are heavy, so these shares needn't show which atom is held most loosely.", "At 600 K its phonons are strongly damped. Heat then also shifts their frequencies, which is left out, and can change the value by a third or more.", "The fitted force constants give no imaginary phonon.", "Its stability wasn't tested further by a spectrum from frozen waves.", "The remaining notes are on the crystal's structure and ground state.", "The magnetic order is undecided, since the lowest states are too close to rank with confidence.", "The gap depends on the order: in r²SCAN+rVV10 and on the same k-points, another state, with a net moment of 2.0 μB per formula unit, has a gap that is 0.09 eV narrower.", "In its magnetic order, a distortion shifts atoms by up to 0.03 Å, which is averaged out in the structure that is given.", "The ground state's band edges weren't searched for again with spin–orbit coupling, so its gap with that may be too wide."]}, "run_times": {"this_property": ["Drawing of randomly displaced supercells: 3 s on 4 vCPUs (AMD EPYC).", "r²SCAN+rVV10 single point, 34 runs (spin-polarised): from 1.9 min (132 atoms, 2 k-points) to 19 min (220 atoms, 2 k-points) on 16 vCPUs (AMD EPYC), summing to 4.0 h.", "r²SCAN+rVV10 single point, 2 runs (220 atoms, 2×2×2 k-mesh, spin-polarised): 10 to 24 min each on 32 vCPUs.", "PBEsol+U single point, 2 runs (44 atoms, spin-polarised): 2.8 min (40 k-points) and 10 min (12 k-points) on 16 vCPUs.", "PBEsol+U search for the lowest filling of the orbitals, with its SCF unconverged (44 atoms, 4 k-points, spin-polarised, light settings): 6.5 min on 4 vCPUs (AMD EPYC).", "PBEsol+U relaxation (44 atoms, 12 k-points, spin-polarised, 7 steps): 4.5 min on 16 vCPUs (AMD EPYC).", "PBEsol+U single point with band energies, 2 runs (44 atoms, 40 k-points, spin-polarised): 88 s (bands at 10 k-points) and 3.3 min (bands at 57 k-points) on 16 vCPUs (AMD EPYC).", "PBEsol+U DFPT permittivity and Born charges with their ground state (44 atoms, 16 k-points, 128-point k-mesh for the field's response in a reduced basis, spin-polarised): 21 min on 32 vCPUs (Intel Xeon).", "phono3py and FourPhonon, phonon Boltzmann transport with three-phonon scattering and randomly sampled four-phonon processes, after a fit of force constants to given forces (22 atoms, 375 three-phonon q-points): 5.6 min on 16 vCPUs (AMD EPYC).", "Together these used 102 vCPU-hours."]}}